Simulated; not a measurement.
{"formula": "HfGeO4", "space_group": "I4_1/a", "property": "the elastic constants, and the bulk, shear and Young's moduli", "method": {"name": "small strains, starting from the crystal as relaxed in rVV10", "program": "VASP 6.6.1", "run_in": "rVV10", "as_run": ["VASP strained the relaxed crystal, in rVV10."], "in_general": "The cell is strained slightly along each independent direction, its atoms are relaxed, and the elastic constants are read from the stresses, in the ground state's own method and magnetic order. The moduli are Hill's means for a dense polycrystal at 0 K. They say how a perfect crystal gives at first, and nothing of when it yields or breaks. Our DFT code, VASP or ABINIT gives the forces and stresses, and our own scripts fit the constants to them. Outside our DFT code they also relax the atoms, and they correct VASP's stress for its cutoff."}, "notes": ["VASP strained the relaxed crystal, in rVV10."], "structure": {"origin_choice": 2, "cell": {"a": 4.924, "c": 10.664}, "sites": [["Hf", "4a", 0, 0.25, 0.125], ["Ge", "4b", 0, 0.25, 0.625], ["O", "16f", 0.1743, 0.0197, 0.2927]], "relaxed_in": "rVV10", "starting_structure": "a measured one from the Crystallography Open Database"}, "values": {"bulk_modulus_in_GPa": 214, "shear_modulus_in_GPa": 93, "Young's_modulus_in_GPa": 245}, "notes_on_the_results": {"notes": ["Elastic constants in GPa (atoms relaxed under strains of about 1%, x along a and y in the plane of a and b): C₁₁ = 396, C₁₂ = 163, C₁₃ = 131, C₃₃ = 309, C₄₄ = 75.8, C₆₆ = 102, C₁₆ = 21.9.", "A polycrystal, by Hill's mean: bulk modulus 214 GPa, shear modulus 93.4 GPa, Young's modulus 245 GPa, Poisson's ratio 0.31."]}, "run_times": {"this_calculation": ["The learned potential PET-OMat, finite-difference Hessian to precondition DFT's relaxation, 5 runs (12 atoms): 7 to 10 s each on 4 vCPUs (AMD EPYC), summing to 45 s.", "VASP, rVV10 relaxation in a fixed cell for the elastic constants, 5 runs (12 atoms, 144 k-points): from 2.5 min (2 steps) to 8.4 min (4 steps) on 16 vCPUs, summing to 27 min.", "Together these used 7.4 vCPU-hours."]}}